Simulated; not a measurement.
{"formula": "MgGaAlTe4", "space_group": "I-4", "property": "piezoelectric response", "method": {"name": "r²SCAN+rVV10, from the Berry phases and stresses of strained cells, the Born charges and the vibrations at Γ, at 0 K, with the response to a field in r²SCAN", "program": "dft", "known_error": "In our tests of r²SCAN on three crystals like wurtzite, d₃₃ was 2 to 20% from the measured one, and a soft crystal's coefficients, or those whose electrons' and atoms' parts largely cancel, can be much further off."}, "notes": ["The coefficients are the independent ones of one domain, in Voigt's notation, with x along a and y in the plane of a and b. e is for a held strain, and d for a free crystal. Both change sign in the inverted crystal.", "The values leave out spin–orbit coupling.", "The remaining notes are on the crystal's structure and ground state.", "The gap in r²SCAN+rVV10 is typically 20 to 30% too narrow, by our tests.", "With spin–orbit coupling a gap in r²SCAN+rVV10 is usually too narrow, so it needn't be nearer the real one than the gap without."], "caution": "Some of these results are doubtful; see the notes after them.", "structure": {"cell": {"a": 6.186, "c": 11.712}, "sites": [["Mg", "2a", 0, 0, 0], ["Ga", "2b", 0, 0, 0.5], ["Al", "2c", 0, 0.5, 0.25], ["Te", "8g", 0.2284, 0.2477, 0.637]], "relaxed_in": "r²SCAN+rVV10", "starting_structure": "a calculated one, made by putting other elements into a structure from the Materials Project or the Crystallography Open Database and relaxing it with the learned potential PET-OMat"}, "values": {"largest_longitudinal_e_C_per_m2": 0.11, "largest_longitudinal_d_pC_per_N": 2.3, "largest_shear_d_pC_per_N": 5.7, "size_of_hydrostatic_d_pC_per_N": 0.0, "largest_longitudinal_g_mV_m_per_N": 27.5, "largest_thickness_coupling_k2_percent": 0.2, "largest_shear_thickness_coupling_k2_percent": 0.5, "largest_clamped_film_e31f_C_per_m2": 0.12, "largest_harvesting_figure_GPa": 0.17, "e_C_per_m2": {"e14": 0.08, "e15": 0.0, "e31": 0.0, "e36": 0.12}, "d_pC_per_N": {"d14": 3.2, "d15": -0.2, "d31": -0.3, "d36": 5.7}, "elastic_constants_GPa": {"C11": 47.0, "C12": 20.1, "C13": 27.5, "C33": 46.1, "C44": 26.2, "C66": 21.2, "C16": 0.6}}, "ground_state": {"method": "r²SCAN+rVV10", "program": "dft", "energy_above_hull_meV_per_atom": 0, "magnetic_order": "none"}, "notes_on_the_results": {"notes": ["The longitudinal e is largest in size along (x, y, z) = (0.58, 0.58, 0.58), at +0.11 C/m². Of that, −0.50 comes from the electrons with the atoms held, and +0.61 from the atoms' shifts.", "A plate's most nearly longitudinal thickness vibration has a coupling k² of up to 0.2%, with the plate's normal along (x, y, z) = (0.57, 0.61, 0.55). Along it, the static permittivity with the cell held is 9.5, and the stiffness against stretching is 65 GPa. A shear thickness vibration's k² is up to 0.5%, with the normal along (x, y, z) = (−0.02, 0.73, 0.68). Its motion is along (x, y, z) = (1.00, 0.02, 0.03), with an e of 0.10 C/m² in size and a stiffness at zero field of 23.5 GPa. The static permittivity along that normal is 9.5.", "In a film that its substrate holds in the plane, the transverse coefficient e₃₁,f, which is the charge on its faces for a stretch in the plane, is up to 0.12 C/m² in size, with the film's normal along c. With that normal, e₃₁,f is −0.12 C/m² for a stretch along (x, y, z) = (0.72, −0.70, 0.00), against +0.12 for one across that. Of the −0.12, +0.44 comes from the electrons with the atoms held, and −0.56 from the atoms' shifts, to which the vibration at 248 cm⁻¹ (62% Mg, 19% Al and 19% Te, by kinetic energy) gives −0.40. The harvesting figure e₃₁,f²/ε is up to 0.17 GPa, with the normal along c, where the film's relative permittivity is 9.7.", "In size, the largest longitudinal d is 2.3 pC/N, along (x, y, z) = (0.56, 0.60, 0.58). The largest voltage coefficient g of a plate with electrodes on its faces, which is d over the free crystal's permittivity, both along its normal, is 27.5 mV m/N, along (x, y, z) = (0.56, 0.60, 0.57). The largest shear coefficient of any cut is 5.7 pC/N in size, with the field along c, and the shear in the plane normal to the field. The crystal isn't polar, so an equal pressure on all sides gives no polarisation.", "The electrons' and the atoms' parts largely cancel, so e and the figures that follow from it are rough.", "A run warned that its k-mesh is coarse for the Berry phase, since the states at two neighbouring points overlap by only 0.80. So e and the figures that follow from it may be off, by an amount that we haven't tested."]}, "run_times": {"this_property": ["r²SCAN+rVV10 finite-difference Γ-point phonons with their ground state (7 atoms, 75 k-points): 45 s on 16 vCPUs (AMD EPYC).", "r²SCAN DFPT permittivity and Born charges with their ground state (7 atoms, 75 k-points, further k-points of its own for the field's response): 19 s on 16 vCPUs (AMD EPYC).", "r²SCAN+rVV10 single point with Berry-phase polarisation, 5 runs (7 atoms, 4×4×4 k-mesh): 11 to 16 s each on 4 vCPUs (AMD EPYC), summing to 68 s.", "Together these used 22 vCPU-minutes."]}}